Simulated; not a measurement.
{"material": "amorphous SiO₂/largely crystalline HfO₂ with an oxide layer of 50% Gd and 50% Zr", "family": "dipole layers between amorphous silica and largely crystalline hafnia", "design": {"dopant": "Gd", "codopant": "Zr", "share": 50}, "added_cations_1e14_per_cm2": {"Gd": 3.63, "Zr": 3.63}, "method": "Learned potentials made this structure. NEP89 quenched the two films, and PET-MAD relaxed them, and then, with every mass set to 25 u, melted the middle of the stack at 5000 K, held it at 3200 K for 4.5 ps, cooled it to 1400 K in 9 ps and then to 100 K, and relaxed it. r²SCAN in VASP at 420 eV (PAW, Γ point, dipole correction) then relaxed it for up to 12 steps, towards 0.12 eV/Å. Atoms tagged 0 stayed where the potentials put them, and those tagged 2 moved as one body. A threshold shift is the vacuum step of a blank, which is the same stack with a layer of HfO₂, less this stack's. The learned potential is poor for open 4f shells, so it melted Y in place of Gd, and only the DFT relaxation tells the two apart. There Gd is trivalent, with its 4f electrons held in the core, so their levels are left out of the gap. Our DFT code has no PAW file of Eu, Gd or Yb with 4f in the core, so VASP calculated these cells. The undoped ones are our DFT code's.", "check_against_measurements": "This method missed its check: for six elements, differences between mean shifts were 0.32 V off, where 0.25 was allowed and predicting no change gives 0.44. That supports a large change's direction, and not its size. The other quantities are unchecked. Measured with Gd alone, in other stacks: about −0.35 V from a cap of unknown dose, though +0.11 V without the gate's silicon overlayer (Caraveo-Frescas et al., Applied Physics Letters, 2012). No measured shift was compared for Zr.", "limits": "There is no silicon channel, gate metal or fixed charge, and the layer was put at the interface by hand. The potentials have no explicit long-range electrostatics. PET-MAD's energies favour large dipoles more than r²SCAN's do, so it probably exaggerates differences between layers. The slab's free faces can set its gap. The melt's height is fixed by an assumed volume for each oxide, which the added thickness mostly repeats.", "note": "This is one small glass. Its step scatters from glass to glass by 0.6 to 1.2 V, depending on the layer, so only the mean of many is a prediction. A state's shares are of its weight inside VASP's PAW spheres, and another division would give other shares.", "zero_of_the_shifts": "The blank only adds HfO₂ to HfO₂, which should shift nothing, yet its vacuum step lies 0.26 ± 0.05 V from that of the stack with no layer, for an unknown cause. So the zero of these shifts is unsure by about that much, and those from the blank were mostly more negative than the measured ones. This layer's mean shift is negative from the blank and positive from the stack with no layer, so the calculation doesn't show which way it moves a threshold.", "threshold_shift_of_all_cells_V": {"mean": -0.202, "standard_error": 0.063, "cells": 128, "mean_from_the_stack_with_no_layer": 0.063}, "r2SCAN": {"vacuum_step_hafnia_less_silica_eV": -1.356, "slab_gap_eV": 4.364, "highest_filled_state_shares": {"Si": 0.0, "O": 0.9, "Hf": 0.07, "Gd": 0.01, "Zr": 0.02}, "lowest_empty_state_shares": {"Si": 0.0, "O": 0.15, "Hf": 0.85, "Gd": 0.0, "Zr": 0.0}, "threshold_shift_V": -0.152, "largest_force_left_eV_per_angstrom": 0.082, "dopants": {"Gd": {"effective_coordination_number": 5.72, "oxygen_bond_angstrom": 2.33, "share_of_its_oxygens_on_Si": 0.48, "share_of_its_oxygens_on_Hf": 0.62}, "Zr": {"effective_coordination_number": 4.9, "oxygen_bond_angstrom": 2.052, "share_of_its_oxygens_on_Si": 0.42, "share_of_its_oxygens_on_Hf": 0.47}}, "Si_O_Si_bridges": 40, "oxygens_on_one_Si": 16, "O_O_bonds": 0}, "structure_from_the_learned_potentials": {"cell_angstrom": [10.5, 10.5, 30.0], "elements": "Si O O O O O O Si O Si O O Si O Si Si O O O O O O O Si O Si Si Si O Si O O Si O Si O O O Si Si O O O O O O Si Si O O O O O O Si Si O O O O O Si Si O O O O Si O Si O Si O Hf Hf O Hf Hf Hf O O Hf Hf O O Hf Hf O Hf O O O O O O O Hf O Hf Hf O O O Hf O O O O O O Hf O O Hf O O O Hf O O O Hf O O O Hf O Hf O O O O O O O Hf Hf O Hf Hf O O O O O O O Gd O Zr Gd O O Zr Zr Gd O O Zr O O Gd O O O O", "tags": "0001010101010001011001101010100111000001011010011110001100101100101111101222212122212212112121222111122122112211111112222221122111212121122121111111111111111111111111", "positions_angstrom": [[4.192, 7.309, 6.621], [10.113, 2.678, 7.297], [5.676, 0.878, 5.499], [6.295, 5.904, 12.844], [7.445, 2.252, 7.005], [9.285, 5.717, 12.501], [2.158, 2.069, 6.776], [6.613, 8.997, 11.629], [2.629, 6.923, 6.394], [9.75, 1.656, 12.577], [1.363, 6.406, 8.722], [0.932, 7.551, 13.438], [7.486, 5.762, 8.956], [6.693, 7.176, 8.843], [5.198, 10.013, 6.318], [8.362, 0.321, 10.194], [8.448, 8.192, 6.755], [7.827, 5.491, 10.504], [10.062, 7.154, 10.472], [10.499, 6.681, 6.354], [5.989, 3.708, 5.632], [3.766, 3.048, 10.493], [2.154, 7.422, 11.052], [3.377, 1.341, 7.572], [0.786, 9.336, 16.696], [1.363, 6.176, 7.094], [2.249, 7.972, 12.614], [5.959, 2.256, 6.382], [7.866, 7.953, 11.493], [1.162, 3.162, 7.458], [6.44, 9.789, 7.34], [8.486, 1.899, 13.584], [1.055, 6.519, 10.298], [9.466, 0.596, 11.364], [8.837, 1.728, 7.602], [5.156, 6.067, 6.262], [8.263, 9.516, 9.158], [6.666, 4.734, 8.002], [5.213, 7.354, 9.46], [7.224, 8.583, 14.638], [4.788, 8.552, 5.715], [4.055, 4.711, 12.539], [4.981, 5.944, 10.304], [4.737, 2.256, 7.482], [1.693, 1.812, 11.404], [1.644, 3.34, 9.013], [6.424, 5.077, 6.408], [5.966, 3.139, 16.181], [4.059, 1.964, 12.967], [9.864, 3.209, 12.0], [7.015, 10.486, 11.082], [8.926, 6.031, 8.272], [8.643, 1.626, 9.21], [3.774, 10.405, 6.988], [4.371, 3.132, 11.976], [0.111, 4.597, 12.344], [4.245, 7.67, 8.219], [7.83, 5.786, 5.907], [5.38, 8.468, 10.665], [1.404, 4.589, 6.771], [7.504, 9.856, 15.581], [8.749, 6.662, 11.257], [8.938, 6.659, 6.762], [8.978, 0.225, 6.99], [8.632, 7.818, 14.422], [2.813, 1.052, 9.069], [0.976, 5.078, 11.072], [2.381, 2.294, 10.053], [0.671, 4.789, 13.812], [5.412, 5.229, 11.682], [6.402, 9.006, 13.245], [8.029, 9.513, 7.548], [4.384, 4.308, 20.825], [9.506, 1.539, 24.074], [4.258, 9.372, 22.973], [0.759, 7.933, 24.497], [6.007, 1.537, 24.074], [0.346, 2.799, 18.582], [9.506, 6.788, 24.073], [4.189, 9.575, 20.799], [2.508, 8.256, 22.68], [7.756, 9.375, 22.976], [2.507, 6.785, 24.07], [0.997, 3.89, 17.067], [0.753, 5.492, 24.44], [0.757, 4.122, 22.971], [7.637, 8.391, 19.112], [7.752, 5.495, 24.446], [4.222, 3.084, 19.083], [2.668, 9.953, 18.539], [7.758, 2.687, 24.5], [6.079, 7.098, 18.553], [6.007, 3.008, 22.685], [4.051, 1.6, 20.504], [7.758, 7.936, 24.501], [4.256, 7.933, 24.499], [7.755, 4.125, 22.974], [9.469, 9.382, 18.9], [7.626, 3.241, 19.093], [5.771, 0.342, 20.412], [7.706, 9.827, 20.811], [2.507, 3.005, 22.679], [4.255, 2.684, 24.499], [10.122, 6.469, 14.547], [7.752, 0.246, 24.449], [9.495, 0.286, 22.489], [7.435, 3.183, 17.036], [5.918, 4.627, 15.414], [0.759, 2.684, 24.498], [2.502, 0.281, 22.488], [2.31, 5.861, 20.293], [8.945, 1.772, 19.298], [4.113, 6.847, 20.422], [2.094, 5.461, 17.004], [2.646, 0.735, 15.22], [0.693, 1.594, 20.32], [8.595, 5.152, 15.137], [0.757, 9.372, 22.972], [9.505, 8.26, 22.685], [6.002, 0.284, 22.489], [0.753, 0.242, 24.441], [4.257, 4.122, 22.972], [2.503, 5.531, 22.487], [6.128, 1.992, 19.376], [7.69, 4.328, 20.846], [6.007, 6.785, 24.073], [6.001, 5.534, 22.487], [5.88, 5.797, 20.328], [2.862, 4.665, 18.79], [0.453, 6.878, 19.929], [4.257, 0.242, 24.444], [7.801, 6.91, 20.485], [6.008, 8.258, 22.685], [10.454, 1.457, 17.121], [9.494, 5.535, 22.488], [9.49, 5.611, 20.409], [9.671, 0.208, 20.402], [9.506, 3.009, 22.685], [2.507, 1.536, 24.072], [2.397, 0.478, 20.28], [4.256, 5.491, 24.443], [0.839, 9.617, 20.879], [2.294, 7.099, 18.311], [0.756, 4.463, 20.811], [4.704, 2.821, 17.098], [6.04, 9.668, 18.812], [9.376, 4.397, 18.79], [8.444, 1.22, 15.673], [5.974, 3.63, 11.678], [2.331, 0.859, 13.22], [7.486, 3.934, 13.696], [2.372, 1.995, 18.543], [6.206, 7.439, 15.372], [4.772, 6.28, 14.375], [1.794, 0.524, 16.92], [7.326, 5.863, 16.796], [3.483, 5.709, 15.696], [6.005, 4.561, 18.744], [0.267, 7.976, 17.964], [8.759, 7.232, 17.805], [0.365, 1.142, 13.609], [4.181, 8.352, 18.845], [0.498, 6.593, 16.379], [3.613, 7.378, 13.288], [6.498, 2.223, 14.981], [2.472, 9.562, 12.545]]}, "structure_after_r2SCAN": {"cell_angstrom": [10.5, 10.5, 30.0], "elements": "Si O O O O O O Si O Si O O Si O Si Si O O O O O O O Si O Si Si Si O Si O O Si O Si O O O Si Si O O O O O O Si Si O O O O O O Si Si O O O O O Si Si O O O O Si O Si O Si O Hf Hf O Hf Hf Hf O O Hf Hf O O Hf Hf O Hf O O O O O O O Hf O Hf Hf O O O Hf O O O O O O Hf O O Hf O O O Hf O O O Hf O O O Hf O Hf O O O O O O O Hf Hf O Hf Hf O O O O O O O Gd O Zr Gd O O Zr Zr Gd O O Zr O O Gd O O O O", "tags": "0001010101010001011001101010100111000001011010011110001100101100101111101222212122212212112121222111122122112211111112222221122111212121122121111111111111111111111111", "positions_angstrom": [[4.192, 7.309, 6.621], [10.113, 2.678, 7.297], [5.676, 0.878, 5.499], [6.178, 6.008, 12.791], [7.445, 2.252, 7.005], [9.196, 5.765, 12.47], [2.158, 2.069, 6.776], [6.538, 9.038, 11.606], [2.629, 6.923, 6.394], [9.65, 1.66, 12.624], [1.363, 6.406, 8.722], [0.746, 7.642, 13.339], [7.486, 5.762, 8.956], [6.693, 7.176, 8.843], [5.198, 10.013, 6.318], [8.336, 0.325, 10.189], [8.448, 8.192, 6.755], [7.78, 5.504, 10.508], [9.989, 7.178, 10.43], [10.499, 6.681, 6.354], [5.989, 3.708, 5.632], [3.739, 3.042, 10.473], [2.062, 7.435, 11.023], [3.377, 1.341, 7.572], [0.219, 9.546, 16.416], [1.363, 6.176, 7.094], [2.101, 8.033, 12.556], [5.959, 2.256, 6.382], [7.799, 8.004, 11.486], [1.162, 3.162, 7.458], [6.44, 9.789, 7.34], [8.36, 1.816, 13.609], [0.977, 6.52, 10.275], [9.403, 0.608, 11.395], [8.837, 1.728, 7.602], [5.156, 6.067, 6.262], [8.263, 9.516, 9.158], [6.666, 4.734, 8.002], [5.213, 7.354, 9.46], [6.99, 8.591, 14.611], [4.788, 8.552, 5.715], [3.949, 4.768, 12.479], [4.924, 5.94, 10.246], [4.737, 2.256, 7.482], [1.622, 1.861, 11.383], [1.644, 3.34, 9.013], [6.424, 5.077, 6.408], [5.627, 3.146, 15.979], [3.963, 2.051, 12.994], [9.714, 3.246, 12.105], [6.956, 10.518, 11.034], [8.926, 6.031, 8.272], [8.643, 1.626, 9.21], [3.774, 10.405, 6.988], [4.287, 3.181, 11.966], [0.017, 4.634, 12.363], [4.245, 7.67, 8.219], [7.83, 5.786, 5.907], [5.328, 8.48, 10.644], [1.404, 4.589, 6.771], [7.183, 9.773, 15.683], [8.677, 6.714, 11.23], [8.938, 6.659, 6.762], [8.978, 0.225, 6.99], [8.433, 7.913, 14.343], [2.813, 1.052, 9.069], [0.858, 5.08, 11.06], [2.357, 2.29, 10.042], [0.577, 4.892, 13.822], [5.335, 5.284, 11.651], [6.254, 9.085, 13.205], [8.029, 9.513, 7.548], [3.923, 4.442, 20.559], [9.024, 1.692, 23.778], [3.777, 9.525, 22.676], [0.278, 8.086, 24.201], [5.525, 1.69, 23.778], [-0.081, 3.03, 18.442], [9.024, 6.941, 23.776], [3.709, 9.711, 20.505], [2.026, 8.409, 22.384], [7.274, 9.528, 22.68], [2.026, 6.938, 23.774], [0.559, 4.07, 16.909], [0.272, 5.646, 24.143], [0.276, 4.275, 22.675], [7.202, 8.547, 18.878], [7.27, 5.648, 24.15], [3.795, 3.203, 18.831], [2.04, 9.995, 18.312], [7.276, 2.84, 24.204], [5.693, 7.225, 18.366], [5.526, 3.161, 22.388], [3.597, 1.711, 20.216], [7.277, 8.089, 24.204], [3.775, 8.086, 24.202], [7.274, 4.278, 22.678], [8.992, 9.593, 18.617], [7.169, 3.379, 18.926], [5.301, 0.459, 20.138], [7.242, 9.969, 20.534], [2.026, 3.158, 22.383], [3.773, 2.837, 24.202], [9.908, 6.598, 14.417], [7.271, 0.399, 24.152], [9.014, 0.439, 22.193], [7.06, 3.238, 16.882], [5.683, 4.611, 15.197], [0.278, 2.837, 24.202], [2.021, 0.434, 22.192], [1.877, 5.983, 20.038], [8.523, 1.976, 19.127], [3.668, 6.975, 20.154], [1.719, 5.588, 16.795], [2.503, 0.726, 15.183], [0.258, 1.733, 20.096], [8.435, 5.209, 15.02], [0.276, 9.525, 22.676], [9.024, 8.413, 22.388], [5.521, 0.438, 22.192], [0.272, 0.396, 24.145], [3.775, 4.276, 22.675], [2.022, 5.684, 22.191], [5.697, 2.128, 19.19], [7.237, 4.522, 20.597], [5.526, 6.938, 23.777], [5.52, 5.687, 22.19], [5.434, 5.949, 20.07], [2.455, 4.777, 18.548], [0.069, 7.055, 19.799], [3.776, 0.395, 24.148], [7.338, 7.111, 20.307], [5.526, 8.411, 22.389], [10.028, 1.662, 16.999], [9.013, 5.688, 22.191], [9.014, 5.866, 20.095], [9.212, 0.375, 20.136], [9.025, 3.162, 22.388], [2.026, 1.689, 23.775], [1.929, 0.613, 20.025], [3.775, 5.644, 24.147], [0.354, 9.767, 20.602], [1.861, 7.187, 18.122], [0.254, 4.575, 20.453], [4.337, 2.874, 16.874], [5.6, 9.821, 18.538], [8.828, 4.605, 18.498], [8.111, 1.184, 15.725], [5.888, 3.682, 11.671], [2.257, 0.901, 13.194], [7.382, 3.896, 13.606], [1.937, 2.115, 18.31], [6.015, 7.406, 15.282], [4.576, 6.277, 14.314], [1.332, 0.675, 16.714], [7.182, 5.799, 16.706], [3.286, 5.829, 15.693], [5.569, 4.679, 18.513], [-0.081, 8.202, 17.8], [8.482, 7.273, 17.832], [0.313, 1.216, 13.624], [3.747, 8.465, 18.541], [0.17, 6.791, 16.243], [3.433, 7.435, 13.27], [6.225, 2.184, 14.841], [2.341, 9.621, 12.458]]}, "run_times": ["melt and quench of 2 cells with the learned potential PET-MAD, 64 runs (166 atoms): 2,068 to 4,930 s each on 4 vCPUs (AMD EPYC, Intel Xeon).", "r²SCAN relaxation in VASP, 128 runs (166 atoms): 1,004 to 11,550 s each on 16 vCPUs (AMD EPYC, Intel Xeon).", "HSE06 single point in VASP, 4 runs (166 atoms): 1,607 to 2,056 s each on 16 vCPUs (AMD EPYC, Intel Xeon)."]}